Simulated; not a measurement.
{"formula": "BiICl4", "space_group": "C2/c", "property": "one free layer's structure and bands, and the energy to peel it off the crystal", "method": {"name": "r²SCAN+rVV10, with HSE06 for the gap that is marked so", "program": "dft", "known_error": "In our tests its exfoliation energies lay within the wide scatter of measurements for three crystals and 35% under the one measurement for a fourth, the gaps of 11 monolayers were on average a fifth narrower than tunnelling spectra give on a substrate (which itself narrows them), and the ionisation energies of three dichalcogenides were within 0.15 eV of the usual values on a substrate, so that with the narrow gaps their affinities came out 0.4 to 0.6 eV too large, while wide-gap BN's ionisation energy was 1.5 eV too small. Those tests were all without HSE06."}, "notes": ["Here k is in the reciprocal vectors of the layer's cell.", "The layer's other figures leave out spin–orbit coupling.", "The shortest contact between the crystal's layers is Cl–Cl.", "The layer was relaxed with about 14 Å of vacuum between its images, keeping its symmetry, and wasn't tested for distortions or unstable vibrations. Its cell is converged to about 0.3% by its stress, with any steps made between relaxations in fixed cells.", "The space group and the ground state are the bulk crystal's, as are the sizes of the errors in the later notes, though their warnings about the method hold for the layer too.", "The remaining notes are on the crystal's structure and ground state.", "The gap of a halide in r²SCAN+rVV10 is typically 25 to 35% too narrow, by our tests.", "With spin–orbit coupling a gap in r²SCAN+rVV10 is usually too narrow, so it needn't be nearer the real one than the gap without."], "caution": "Some of these results are doubtful; see the notes after them.", "structure": {"free_layer": {"layer_group_in_its_standard_setting": "p112/a", "cell": {"a": 6.04, "b": 6.662, "gamma": 93.33}, "columns": ["element", "x", "y", "height_Å"], "atoms": [["Bi", 0.0, 0.25, -1.233], ["Bi", 0.0, 0.75, 1.233], ["I", 0.5, 0.25, -3.276], ["I", 0.5, 0.75, 3.276], ["Cl", 0.1667, 0.9926, -3.217], ["Cl", 0.8333, 0.5074, -3.217], ["Cl", 0.2537, 0.5974, -0.622], ["Cl", 0.7463, 0.9026, -0.622], ["Cl", 0.2537, 0.0974, 0.622], ["Cl", 0.7463, 0.4026, 0.622], ["Cl", 0.1667, 0.4926, 3.217], ["Cl", 0.8333, 0.0074, 3.217]], "relaxed_in": "r²SCAN+rVV10"}, "bulk_crystal": {"cell": {"a": 5.983, "b": 19.847, "c": 6.654, "beta": 92.77}, "sites": [["Bi", "4e", 0, 0.0621, 0.25], ["I", "4e", 0, 0.6653, 0.25], ["Cl", "8f", 0.2544, 0.0319, 0.5969], ["Cl", "8f", 0.1699, 0.1616, -0.0109]], "relaxed_in": "r²SCAN+rVV10", "starting_structure": "a calculated one from the Alexandria database"}}, "values": {"exfoliation_energy_meV_per_Å2": 8.7, "exfoliation_energy_meV_per_atom": 29, "exfoliation_energy_from_a_better_stacking_meV_per_Å2": 10.9, "layer_band_gap_eV": 2.74, "layer_gap_is_direct": null, "layer_least_direct_gap_eV": 2.76, "layer_least_direct_gap_at": "k = (0.5, 0)", "layer_band_gap_hse06_eV": 3.35, "layer_band_gap_with_spin_orbit_eV": 1.98, "layer_ionisation_energy_eV": 7.23, "layer_electron_affinity_eV": 4.5, "layer_magnetic_order": "none", "layer_thickness_between_outermost_nuclei_Å": 6.55, "layer_strain_when_freed_percent": {"least": -0.1, "greatest": 1.2}, "layer_spacing_in_the_crystal_Å": 9.92, "shortest_contact_between_layers_Å": 3.64}, "ground_state": {"method": "r²SCAN+rVV10", "program": "dft", "energy_above_hull_meV_per_atom": 56, "magnetic_order": "none"}, "notes_on_the_results": {"notes": ["By an estimate from runs of rigid layers, the crystal would gain 2.2 meV/Å² by sliding its layers to another stacking.", "The layer's gap comes out indirect, with its valence top at k = (0.5, 0) and its conduction bottom at a point near k = (0.14, 0.36), but by under 0.1 eV, too little for the method to settle.", "In HSE06, by the DFT code, at the same positions and without spin–orbit coupling, the layer's gap is 3.35 eV, direct or nearly so. The crystal's gap in HSE06 is 3.16 eV.", "In the DFT code's r²SCAN+rVV10, the layer's gap is 1.98 eV with spin–orbit coupling and 2.74 eV without.", "The remaining notes are on the crystal's structure and ground state.", "The crystal's relaxation moved far from the starting structure."]}, "run_times": {"this_property": ["r²SCAN+rVV10 single point, 7 runs (12 atoms): from 18 s (48 k-points) to 32 s (16 k-points, cell with vacuum) on 4 vCPUs (Intel Xeon), summing to 2.9 min.", "r²SCAN+rVV10 single point, 35 runs (12 atoms, 48 k-points): 3 to 20 s each on 16 vCPUs, summing to 4.7 min.", "r²SCAN+rVV10 relaxation in a fixed cell, 5 runs (12 atoms, 16 k-points, cell with vacuum): from 5 s (2 steps) to 25 s (6 steps) on 16 vCPUs, summing to 69 s.", "r²SCAN+rVV10 single point with band energies, 4 runs (12 atoms, cell with vacuum): from 13 s (16 k-points, bands at 62 k-points) to 28 s (12 k-points, bands at 62 k-points) on 16 vCPUs, summing to 87 s.", "HSE06 single point with band energies (12 atoms, 12 k-points, bands at 2 k-points, cell with vacuum): 34 s on 32 vCPUs (Intel Xeon).", "HSE06 single point with band energies (12 atoms, 36 k-points, bands at 5 k-points): 37 s on 16 vCPUs (Intel Xeon).", "r²SCAN+rVV10+SOC single point with band energies, 2 runs (12 atoms, 12 k-points, cell with vacuum): 19 s (with a search for the band edges over many further k-points) and 21 s (bands at 17 k-points) on 16 vCPUs (Intel Xeon).", "Together these used 2.8 vCPU-hours."]}}